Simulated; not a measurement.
{"series": "Ions by the loss of Cp from ZrCpBrₙ, in the gas", "what_changes": "the number of Br ligands, n", "about": "These values are gathered from the members' own records, and the series may have further members that aren't given here. A pair of members is compared in the methods that have both. The methods disagree on it if two put it in opposite orders, each by more than any stated margin, and it's otherwise too close to tell if one is within that margin. Signs are counted likewise. A percentage is null where the mean size is within the margin. Agreement between methods doesn't show that they're right.", "quantities": [{"quantity": "the threshold at 0 K of dissociative attachment, with the electron on what is lost, in eV", "methods_and_checks": ["A threshold is the least energy that an electron has to bring for the parts at rest, with no barrier or resonance calculated, and a negative one means that the step gives out energy. Single points in PySCF, in a triple-zeta basis with diffuse functions (quadruple zeta for CCSD(T)), on ωB97X-D3(BJ) structures, with a shared spin–orbit shift and, unless the value is vertical, zero-point energy. A member may never have been made. Each ion has the lowest form that any start reached. Other isomers weren't searched for, and may lie lower. Thresholds of attachment aren't checked against measurements."], "members": [{"member": "e⁻ + ZrCp → Zr + Cp⁻", "note": "The doublet of ZrCp lies too close to its quartet to be sure of its spin. One determinant may give only part of the spin–orbit lowering of the free Zr, so thresholds that produce it may be too high.", "ωB97M-V": 2.2, "PBE0-D3(BJ)": 2.71, "r²SCAN-D4": 2.6, "B2GP-PLYP-D3(BJ)": 2.26, "CCSD(T)": 2.22}, {"member": "e⁻ + ZrCpBr → ZrBr + Cp⁻", "note": "The doublet of ZrBr lies too close to its quartet to be sure of its spin.", "ωB97M-V": 3.23, "PBE0-D3(BJ)": 3.19, "r²SCAN-D4": 3.07, "B2GP-PLYP-D3(BJ)": 3.38, "CCSD(T)": 3.43}, {"member": "e⁻ + ZrCpBr2 → ZrBr2 + Cp⁻", "ωB97M-V": 3.03, "PBE0-D3(BJ)": 3.0, "r²SCAN-D4": 2.9, "B2GP-PLYP-D3(BJ)": 3.12, "CCSD(T)": 3.13}, {"member": "e⁻ + ZrCpBr3 → ZrBr3 + Cp⁻", "ωB97M-V": 2.47, "PBE0-D3(BJ)": 2.48, "r²SCAN-D4": 2.36, "B2GP-PLYP-D3(BJ)": 2.66}], "agreement": {"margin": 0.05, "all methods": {"on_each_member's_sign": {"agree": 4, "disagree": 0}, "on_each_pair's_order": {"agree": 5, "disagree": 1}}, "PBE0-D3(BJ) against ωB97M-V": {"on_each_member's_sign": {"agree": 4, "disagree": 0}, "on_each_pair's_order": {"agree": 5, "disagree": 1}, "mean_difference": 0.112, "mean_absolute_difference_as_percent_of_the_mean_size": 5.4, "mean_absolute_difference_in_changes_between_members_as_percent_of_their_mean_size": 46.3}, "r²SCAN-D4 against ωB97M-V": {"on_each_member's_sign": {"agree": 4, "disagree": 0}, "on_each_pair's_order": {"agree": 5, "disagree": 1}, "mean_difference": 0.0, "mean_absolute_difference_as_percent_of_the_mean_size": 7.3, "mean_absolute_difference_in_changes_between_members_as_percent_of_their_mean_size": 46.6}, "B2GP-PLYP-D3(BJ) against ωB97M-V": {"on_each_member's_sign": {"agree": 4, "disagree": 0}, "on_each_pair's_order": {"agree": 6, "disagree": 0}, "mean_difference": 0.122, "mean_absolute_difference_as_percent_of_the_mean_size": 4.5, "mean_absolute_difference_in_changes_between_members_as_percent_of_their_mean_size": 12.3}, "CCSD(T) against ωB97M-V": {"on_each_member's_sign": {"agree": 3, "disagree": 0}, "on_each_pair's_order": {"agree": 3, "disagree": 0}, "mean_difference": 0.107, "mean_absolute_difference_as_percent_of_the_mean_size": 3.8, "mean_absolute_difference_in_changes_between_members_as_percent_of_their_mean_size": 17.5}}}, {"quantity": "the threshold at 0 K of dissociative ionisation, in eV", "methods_and_checks": ["A threshold is the least energy that an electron has to bring for the parts at rest, with no barrier or resonance calculated, and a negative one means that the step gives out energy. Single points in PySCF, in a triple-zeta basis with diffuse functions (quadruple zeta for CCSD(T)), on ωB97X-D3(BJ) structures, with a shared spin–orbit shift and, unless the value is vertical, zero-point energy. A member may never have been made. Each ion has the lowest form that any start reached. Other isomers weren't searched for, and may lie lower. The check that follows covers only the members that are marked as within it. On 16 measured thresholds of dissociative ionisation (of halomethanes, three hydrides and three carbonyls), ωB97M-V is off by a mean of 0.25 eV (2.1%), which passes the limit of 3% that was set beforehand, as do its trends."], "members": [{"member": "e⁻ + ZrCp → Zr⁺ + Cp + 2 e⁻", "note": "The doublet of ZrCp lies too close to its quartet to be sure of its spin. One determinant may give only part of the spin–orbit lowering of the free Zr⁺, so thresholds that produce it may be too high.", "ωB97M-V": 10.54, "PBE0-D3(BJ)": 10.77, "r²SCAN-D4": 10.65, "B2GP-PLYP-D3(BJ)": 10.61, "CCSD(T)": 10.66}, {"member": "e⁻ + ZrCpBr → ZrBr⁺ + Cp + 2 e⁻", "ωB97M-V": 11.5, "PBE0-D3(BJ)": 11.5, "r²SCAN-D4": 11.38, "B2GP-PLYP-D3(BJ)": 11.63, "CCSD(T)": 11.69}, {"member": "e⁻ + ZrCpBr2 → ZrBr2⁺ + Cp + 2 e⁻", "ωB97M-V": 11.96, "PBE0-D3(BJ)": 11.85, "r²SCAN-D4": 11.69, "B2GP-PLYP-D3(BJ)": 12.07, "CCSD(T)": 12.11}, {"member": "e⁻ + ZrCpBr3 → ZrBr3⁺ + Cp + 2 e⁻", "ωB97M-V": 12.0, "PBE0-D3(BJ)": 11.83, "r²SCAN-D4": 11.64, "B2GP-PLYP-D3(BJ)": 12.08}], "agreement": {"margin": 0.05, "all methods": {"on_each_member's_sign": {"agree": 4, "disagree": 0}, "on_each_pair's_order": {"agree": 5, "disagree": 0, "too_close_to_tell": 1}}, "PBE0-D3(BJ) against ωB97M-V": {"on_each_member's_sign": {"agree": 4, "disagree": 0}, "on_each_pair's_order": {"agree": 5, "disagree": 0, "too_close_to_tell": 1}, "mean_difference": -0.0125, "mean_absolute_difference_as_percent_of_the_mean_size": 1.1, "mean_absolute_difference_in_changes_between_members_as_percent_of_their_mean_size": 27.1}, "r²SCAN-D4 against ωB97M-V": {"on_each_member's_sign": {"agree": 4, "disagree": 0}, "on_each_pair's_order": {"agree": 5, "disagree": 0, "too_close_to_tell": 1}, "mean_difference": -0.16, "mean_absolute_difference_as_percent_of_the_mean_size": 1.9, "mean_absolute_difference_in_changes_between_members_as_percent_of_their_mean_size": 32.2}, "B2GP-PLYP-D3(BJ) against ωB97M-V": {"on_each_member's_sign": {"agree": 4, "disagree": 0}, "on_each_pair's_order": {"agree": 5, "disagree": 0, "too_close_to_tell": 1}, "mean_difference": 0.0975, "mean_absolute_difference_as_percent_of_the_mean_size": 0.8, "mean_absolute_difference_in_changes_between_members_as_percent_of_their_mean_size": 4.3}, "CCSD(T) against ωB97M-V": {"on_each_member's_sign": {"agree": 3, "disagree": 0}, "on_each_pair's_order": {"agree": 3, "disagree": 0}, "mean_difference": 0.153, "mean_absolute_difference_as_percent_of_the_mean_size": 1.4, "mean_absolute_difference_in_changes_between_members_as_percent_of_their_mean_size": 4.9}}}, {"quantity": "the threshold at 0 K of dissociative attachment, with the electron on what remains, in eV", "methods_and_checks": ["A threshold is the least energy that an electron has to bring for the parts at rest, with no barrier or resonance calculated, and a negative one means that the step gives out energy. Single points in PySCF, in a triple-zeta basis with diffuse functions (quadruple zeta for CCSD(T)), on ωB97X-D3(BJ) structures, with a shared spin–orbit shift and, unless the value is vertical, zero-point energy. A member may never have been made. Each ion has the lowest form that any start reached. Other isomers weren't searched for, and may lie lower. Thresholds of attachment aren't checked against measurements."], "members": [{"member": "e⁻ + ZrCp → Zr⁻ + Cp", "note": "The doublet of ZrCp lies too close to its quartet to be sure of its spin. One determinant may give only part of the spin–orbit lowering of the free Zr⁻, so thresholds that produce it may be too high.", "ωB97M-V": 3.69, "PBE0-D3(BJ)": 3.84, "r²SCAN-D4": 3.62, "B2GP-PLYP-D3(BJ)": 3.9, "CCSD(T)": 3.72}, {"member": "e⁻ + ZrCpBr → ZrBr⁻ + Cp", "note": "In the reference determinant of B2GP-PLYP-D3(BJ), ZrBr⁻ is a mixture of spins (⟨S²⟩ is 2.22, against 2.00 for a pure triplet), which makes B2GP-PLYP-D3(BJ) less sure.", "ωB97M-V": 3.82, "PBE0-D3(BJ)": 3.94, "r²SCAN-D4": 3.82, "B2GP-PLYP-D3(BJ)": 4.09, "CCSD(T)": 3.89}, {"member": "e⁻ + ZrCpBr2 → ZrBr2⁻ + Cp", "note": "The methods disagree on the spin of ZrBr2⁻: the quartet is lower in PBE0-D3(BJ) and r²SCAN-D4, by up to 0.22 eV. The relaxed ZrBr2⁻ is taken as the doublet in every method.", "ωB97M-V": 3.17, "PBE0-D3(BJ)": 3.39, "r²SCAN-D4": 3.39, "B2GP-PLYP-D3(BJ)": 3.42, "CCSD(T)": 3.28}, {"member": "e⁻ + ZrCpBr3 → ZrBr3⁻ + Cp", "note": "The singlet of ZrBr3⁻ lies too close to its triplet to be sure of its spin.", "ωB97M-V": 2.7, "PBE0-D3(BJ)": 2.69, "r²SCAN-D4": 2.57, "B2GP-PLYP-D3(BJ)": 3.08}], "agreement": {"margin": 0.05, "all methods": {"on_each_member's_sign": {"agree": 4, "disagree": 0}, "on_each_pair's_order": {"agree": 6, "disagree": 0}}, "PBE0-D3(BJ) against ωB97M-V": {"on_each_member's_sign": {"agree": 4, "disagree": 0}, "on_each_pair's_order": {"agree": 6, "disagree": 0}, "mean_difference": 0.12, "mean_absolute_difference_as_percent_of_the_mean_size": 3.7, "mean_absolute_difference_in_changes_between_members_as_percent_of_their_mean_size": 18.6}, "r²SCAN-D4 against ωB97M-V": {"on_each_member's_sign": {"agree": 4, "disagree": 0}, "on_each_pair's_order": {"agree": 6, "disagree": 0}, "mean_difference": 0.005, "mean_absolute_difference_as_percent_of_the_mean_size": 3.1, "mean_absolute_difference_in_changes_between_members_as_percent_of_their_mean_size": 28.9}, "B2GP-PLYP-D3(BJ) against ωB97M-V": {"on_each_member's_sign": {"agree": 4, "disagree": 0}, "on_each_pair's_order": {"agree": 6, "disagree": 0}, "mean_difference": 0.277, "mean_absolute_difference_as_percent_of_the_mean_size": 8.3, "mean_absolute_difference_in_changes_between_members_as_percent_of_their_mean_size": 13.7}, "CCSD(T) against ωB97M-V": {"on_each_member's_sign": {"agree": 3, "disagree": 0}, "on_each_pair's_order": {"agree": 3, "disagree": 0}, "mean_difference": 0.07, "mean_absolute_difference_as_percent_of_the_mean_size": 2.0, "mean_absolute_difference_in_changes_between_members_as_percent_of_their_mean_size": 12.3}}}]}